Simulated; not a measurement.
{"formula": "Ba3SrZn2W2O12", "space_group": "R3m", "property": "lattice thermal conductivity", "of": {"temperature_K": 600}, "method": {"name": "the phonons' Boltzmann equation with three-phonon, four-phonon and isotope scattering, and wave-like tunnelling between branches, on forces from r²SCAN", "program": "The DFT code, phono3py 4.13 and FourPhonon 1.3, with our own scripts for the force constants", "known_error": "In our tests near 300 K, some in PBEsol, crystals that were too anharmonic for this method or had imaginary modes came out at 0.3 to 4 times the measured value."}, "notes": ["Ba and Sr are ordered here on sites with like surroundings, over which a real sample may mix them at random. The conductivity is the ordered model's. Scattering by disorder is left out, so the disordered alloy's may be several times lower, above all where it mixes unlike masses.", "An element's sites are numbered in the order in which the structure lists them.", "Wavevectors q are in the reciprocal axes of the conventional cell.", "The values leave out spin–orbit coupling.", "The remaining notes are on the crystal's structure and ground state.", "In a wide-gap oxide of Ti, V, Nb, Ta, Mo or W, the gap in r²SCAN is typically 0 to 15% below the measured edge of absorption, by our tests."], "caution": "Some of these results are doubtful; see the notes after them.", "values": {"conductivity_W_per_m_K": null}, "structure": {"cell": {"a": 5.716, "c": 27.984}, "sites": [["Ba", "3a", 0, 0, 0], ["Ba", "3a", 0, 0, 0.2499], ["Ba", "3a", 0, 0, 0.4997], ["Sr", "3a", 0, 0, 0.7498], ["Zn", "3a", 0, 0, 0.1246], ["Zn", "3a", 0, 0, 0.6251], ["W", "3a", 0, 0, 0.3756], ["W", "3a", 0, 0, 0.8739], ["O", "9b", 0.1576, 0.8424, 0.8339], ["O", "9b", 0.1599, 0.8401, 0.3362], ["O", "9b", 0.1745, 0.8255, 0.0816], ["O", "9b", 0.1748, 0.8252, 0.5806]], "relaxed_in": "r²SCAN", "starting_structure": "a calculated one from the Materials Project"}, "ground_state": {"method": "r²SCAN", "program": "dft", "energy_above_hull_meV_per_atom": 6, "magnetic_order": "none"}, "notes_on_the_results": {"notes": ["The conductivity isn't settled, since at 600 K the calculated widths of its phonons are on average 9.1% of their frequencies, and we trust this perturbation theory only up to 8%. Without four-phonon scattering, whose calculated rates are unsure once they are so high, the mean width would be 5.0%. The fitted force constants give no imaginary phonon.", "The solution itself came to 1.49 W/(m K), as a mean over directions. That and the figures below may be far off, and count as no values. In our tests, crystals that were too anharmonic mostly came out at 0.4 to 0.9 times their measured conductivities, but CuI at 4 times. The force constants were fitted to the forces in 70 randomly displaced supercells, with Born charges found by perturbation theory with r²SCAN.", "By direction, the solution came to 1.50 W/(m K) in the plane of a and b, and 1.48 along c.", "The heat capacity is 2.96 MJ/(m³ K). In displacements as large as classical thermal motion's, the cubic forces are 23% of the harmonic ones. The strongest bonds set that figure, which says little of a loosely held atom. Over all the modes, most of which carry little heat, the phonons' widths are on average 9.1% of their frequencies, and would be 5.0% without four-phonon scattering. Four-phonon collisions make 31% of the scattering of those that carry the heat.", "Half of the heat is carried by phonons below 65 cm⁻¹, and nine tenths below 403, in a spectrum that reaches 825 and whose widest gap runs from 754 to 797. Half is carried by free paths of over 2.1 nm, in modes that hold 1.4% of the heat capacity. Half is carried by phonons that are faster than 2.4 km/s, and half by those that live longer than 1.0 ps. These medians follow whichever modes still carry the heat, so more scattering can raise them.", "By frequency, in steps of 100 cm⁻¹ from zero, the shares of the heat are 57, 13, 8, 11, 5 and 5%, with 1% above 600. By branch, counted from the lowest at each wavevector, the first 6 carry 14, 16, 21, 2, 0 and 1%, and the other 54 together 45%.", "These are the 8 modes with the largest shares of the heat on this mesh of 441 wavevectors, each with its number of equivalent wavevectors, its frequency, speed and lifetime, and their joint share: branch 3 at q = (0, 0, 1/3), ×2, 24 cm⁻¹, 5.9 km/s, 24 ps, 5.8%; branch 3 at q = (0, 1/7, 1/3), ×6, 60 cm⁻¹, 5.5 km/s, 3.5 ps, 5.8%; branch 3 at q = (1/7, 0, 0), ×6, 54 cm⁻¹, 5.5 km/s, 2.4 ps, 4.5%; branch 1 at q = (1/7, 0, 1/3), ×6, 33 cm⁻¹, 3.1 km/s, 5.7 ps, 3.0%; branch 3 at q = (1/7, 0, 1/3), ×6, 54 cm⁻¹, 5.1 km/s, 1.5 ps, 2.1%; branch 2 at q = (1/7, 0, 1/3), ×6, 34 cm⁻¹, 2.9 km/s, 4.0 ps, 1.8%; branch 1 at q = (1/7, 0, 0), ×6, 26 cm⁻¹, 2.7 km/s, 3.7 ps, 1.7%; branch 2 at q = (1/7, 0, 0), ×6, 29 cm⁻¹, 2.9 km/s, 3.3 ps, 1.7%. The modes nearest Γ also stand for the longer waves that the mesh misses, so their shares, and those of the lowest frequencies, depend on the mesh. The four-phonon rates are sampled at random, so the lifetime and share of a mode that is scattered mostly that way can be far off.", "It would be 30% higher without four-phonon scattering, the same with one isotope of each element, and the same by relaxation times. Tunnelling between modes gives 50% of it, or 0.75 W/(m K), which is left out of the shares of the heat above. Our own correction for the longest sound waves, which phono3py's mesh samples poorly, gives 4% of the conductivity. In grains of 100 nm, whose walls scatter every phonon, it is 1.43 W/(m K), or 96% as much. That includes 0.75 W/(m K) of tunnelling, which was calculated again with the walls' scattering added to the modes' widths. Of the heat in those grains, tunnelling aside, half is carried below 75 cm⁻¹ and nine tenths below 407, and the lowest three branches carry 48%. With tunnelling, the conductivity within such a grain is 1.45 W/(m K) along a, 1.45 along b and 1.38 along c. Tunnelling isn't calculated again for the mean values without four-phonon scattering and with one isotope of each element, but is held at 0.75 W/(m K).", "By the fitted force constants, the lowest optical mode at Γ is 48 cm⁻¹, moving the atoms mostly perpendicular to c, with 100% of its kinetic energy on O (74% on O3 and 16% on O2); and the lowest mode of the waves that double the cell, at q = (0, 0, 3/2), is 43 cm⁻¹, moving the atoms mostly perpendicular to c, with 46% of its kinetic energy on Ba (22% on Ba2 and 21% on Ba3), 29% on W (29% on W2) and 14% on O. A mode can be low because its atoms are heavy, so these shares needn't show which atom is held most loosely.", "At 600 K its phonons are strongly damped. Heat then also shifts their frequencies, which is left out, and can change the value by a third or more.", "A separate calculation of its harmonic spectrum, by frozen waves, found no imaginary mode at its own wavevectors."]}, "run_times": {"this_property": ["Drawing of randomly displaced supercells: 3 s on 4 vCPUs (Intel Xeon).", "r²SCAN single point, 54 runs: from 16 s (60 atoms, 6 k-points) to 2.8 min (100 atoms, 2×2×2 k-mesh) on 4 vCPUs, summing to 42 min.", "r²SCAN single point (100 atoms, 2×2×2 k-mesh): 3 s on one H100 GPU.", "r²SCAN single point, 19 runs: from 5 s (60 atoms, 2×2×2 k-mesh) to 23 s (100 atoms, 6 k-points) on 16 vCPUs, summing to 4.1 min.", "r²SCAN DFPT permittivity and Born charges with their ground state (20 atoms, 32 k-points, further k-points of its own for the field's response): 35 s on 4 vCPUs (AMD EPYC 9R45).", "phono3py and FourPhonon, phonon Boltzmann transport with three-phonon scattering and randomly sampled four-phonon processes, after a fit of force constants to given forces (20 atoms, 441 three-phonon q-points): 6.2 min on 16 vCPUs (AMD EPYC).", "Together these used 5.6 vCPU-hours and 3 s of an H100."]}}